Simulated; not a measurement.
{"material": "amorphous SiO₂/largely crystalline HfO₂ with an oxide layer of Cs, at 3.6×10¹⁴ cations/cm²", "family": "thinner and thicker dipole layers between amorphous silica and largely crystalline hafnia", "design": {"dopant": "Cs", "codopant": null, "share": 50, "cations": 4}, "added_cations_1e14_per_cm2": {"Cs": 3.63}, "method": "Learned potentials made this structure. NEP89 quenched the two films, and PET-MAD relaxed them, and then, with every mass set to 25 u, melted the middle of the stack at 5000 K, held it at 3200 K for 4.5 ps, cooled it to 1400 K in 9 ps and then to 100 K, and relaxed it. r²SCAN at 500 eV (PAW, Γ point, dipole correction) then relaxed it for up to 12 steps, towards 0.12 eV/Å. Atoms tagged 0 stayed where the potentials put them, and those tagged 2 moved as one body. The undoped stacks' and crystalline oxides' values were calculated beforehand in the DFT code, with the same PAW files. A threshold shift is the vacuum step of a blank, which is the same stack with a layer of HfO₂, less this stack's. The blank's layer has as many cations as this one. What HSE06 adds to the blank is taken from a blank with eight. No cell was tested for whether bonds still join the silica to the hafnia.", "check_against_measurements": "At this dose the method failed its check. With La, Al and Y, mean shifts from the blank were 0.165 V off, where predicting no shift gives 0.166, though the three came out in the measured order. From the stack with no layer, which wasn't the check's zero, they were 0.05 V off. The measured values were interpolated or scaled from other doses, and the other elements and quantities are unchecked at this one. No measured shift was compared for Cs.", "limits": "There is no silicon channel, gate metal or fixed charge, and the layer was put at the interface by hand. The potentials have no explicit long-range electrostatics. PET-MAD's energies favour large dipoles more than r²SCAN's do, so it probably exaggerates differences between layers. The slab's free faces can set its gap. The melt's height is fixed by an assumed volume for each oxide, which the added thickness mostly repeats.", "note": "This is one small glass. Its step scatters from glass to glass by 0.6 to 1.2 V, depending on the layer, so only the mean of many is a prediction. A state's shares are as the DFT code divides it among the atoms, and another division would give other shares.", "zero_of_the_shifts": "The blank only adds HfO₂ to HfO₂, which should shift nothing, yet its vacuum step lies 0.21 ± 0.05 V from that of the stack with no layer, for an unknown cause. So the zero of these shifts is unsure by about that much, and those from the blank were mostly more negative than the measured ones.", "threshold_shift_of_all_cells_V": {"mean": -1.535, "standard_error": 0.116, "cells": 126, "mean_from_the_stack_with_no_layer": -1.317}, "r2SCAN": {"vacuum_step_hafnia_less_silica_eV": 1.399, "slab_gap_eV": 3.234, "highest_filled_state_shares": {"O": 0.95, "Si": 0.0, "Hf": 0.05, "Cs": 0.0}, "lowest_empty_state_shares": {"O": 0.69, "Si": 0.3, "Hf": 0.0, "Cs": 0.01}, "threshold_shift_V": -2.322, "largest_force_left_eV_per_angstrom": 0.078, "dopants": {"Cs": {"effective_coordination_number": 6.76, "oxygen_bond_angstrom": 3.165, "share_of_its_oxygens_on_Si": 0.58, "share_of_its_oxygens_on_Hf": 0.62}}, "Si_O_Si_bridges": 45, "oxygens_on_one_Si": 6, "O_O_bonds": 0}, "structure_from_the_learned_potentials": {"cell_angstrom": [10.5, 10.5, 29.0], "elements": "O O Si Si Si O O O Si O O Si O O Si O Si O Si Si O O O O O Si O Si O O O O Si O Si Si O O Si O O O O Si O O O O O O Si O O Si O O O O O O Si O Si O Si Si O O O Si Si O O O O O O O Hf O O Hf O Hf O Hf Hf O Hf O Hf Hf O O Hf O O O Hf O O O O O O Hf O O Hf O O Hf O O Hf O Hf O Hf O Hf Hf Hf O Hf O Hf O O O Hf O O O O O O O O O Hf O O Hf O Cs Cs Cs Cs O", "tags": "111000111001100110111010000111100000001000100111101011110011111010111000221111211121221112211211222122211221112111112111122122111212121122111112111111", "positions_angstrom": [[3.683, 9.18, 13.205], [1.992, 9.179, 9.852], [1.269, 7.813, 10.437], [5.177, 0.056, 7.041], [10.236, 8.836, 7.427], [8.065, 0.122, 8.74], [5.444, 2.856, 13.06], [9.327, 10.29, 11.214], [8.586, 4.494, 12.157], [1.141, 4.42, 7.821], [4.697, 5.555, 5.861], [0.193, 0.355, 11.88], [9.88, 4.853, 11.138], [2.021, 5.082, 5.456], [1.091, 3.98, 6.254], [2.237, 7.485, 11.712], [5.017, 8.371, 13.758], [6.965, 6.523, 7.004], [8.744, 9.646, 9.851], [4.95, 5.17, 9.668], [1.17, 6.537, 9.446], [5.476, 10.496, 8.604], [8.443, 6.599, 9.454], [4.266, 1.364, 6.642], [8.49, 2.088, 7.012], [3.159, 6.142, 5.986], [2.283, 10.496, 5.671], [5.106, 0.302, 10.143], [10.301, 1.43, 12.982], [1.06, 0.997, 10.666], [5.105, 9.311, 10.768], [9.384, 10.019, 6.631], [2.674, 8.983, 6.184], [4.204, 9.258, 6.762], [2.622, 1.268, 6.654], [8.585, 3.684, 6.668], [8.774, 4.814, 7.848], [2.877, 6.382, 7.574], [2.175, 0.315, 9.698], [6.706, 0.15, 6.435], [2.934, 7.616, 5.303], [1.292, 8.655, 7.016], [1.803, 7.705, 14.295], [8.154, 0.487, 7.162], [1.854, 2.555, 6.076], [7.539, 8.656, 10.435], [3.286, 4.993, 9.628], [6.003, 9.25, 14.661], [5.36, 4.068, 10.741], [9.471, 7.399, 7.234], [6.08, 2.877, 11.641], [7.084, 4.106, 6.077], [8.077, 6.089, 11.979], [2.22, 8.534, 12.956], [6.036, 1.438, 10.801], [5.905, 7.733, 12.528], [10.009, 3.853, 5.822], [5.543, 4.683, 8.224], [2.648, 5.354, 15.41], [10.242, 7.62, 11.122], [9.243, 6.358, 10.822], [5.498, 6.693, 10.094], [2.857, 6.927, 15.351], [2.164, 1.002, 8.214], [6.059, 8.024, 10.915], [2.068, 5.464, 8.637], [1.08, 9.677, 12.643], [3.573, 0.795, 10.331], [7.684, 3.32, 11.555], [8.352, 6.4, 7.867], [6.032, 5.204, 6.751], [10.206, 9.215, 9.008], [9.437, 3.391, 22.053], [1.931, 10.252, 21.434], [10.293, 1.935, 20.188], [5.17, 2.087, 19.838], [1.078, 5.048, 17.946], [2.478, 5.116, 19.9], [3.374, 8.652, 21.882], [4.782, 10.142, 19.322], [7.756, 4.339, 20.15], [8.993, 8.661, 18.48], [10.016, 8.735, 23.697], [6.021, 3.667, 20.987], [1.962, 1.657, 23.359], [3.143, 1.615, 21.696], [6.142, 9.686, 16.619], [5.159, 5.741, 20.742], [9.739, 2.55, 14.506], [4.191, 3.434, 21.849], [8.749, 1.472, 21.848], [0.748, 0.204, 19.686], [0.452, 8.62, 19.469], [6.873, 4.808, 22.593], [6.133, 0.295, 20.725], [0.942, 2.496, 17.796], [9.828, 7.085, 21.812], [7.275, 7.798, 23.624], [5.999, 6.672, 22.672], [9.775, 0.034, 18.221], [9.942, 10.226, 21.558], [1.567, 3.607, 21.559], [2.043, 8.703, 23.513], [6.781, 2.148, 21.947], [5.387, 8.134, 17.774], [0.688, 6.978, 23.272], [1.785, 6.867, 21.574], [2.27, 10.442, 18.361], [6.001, 7.368, 19.664], [2.486, 1.875, 19.814], [1.954, 5.082, 23.582], [3.965, 1.343, 18.33], [4.198, 10.376, 16.773], [8.904, 4.2, 13.703], [8.398, 1.572, 17.859], [7.141, 6.325, 18.394], [8.782, 5.295, 21.814], [9.804, 6.843, 18.166], [1.05, 3.497, 19.548], [6.581, 1.026, 17.274], [1.093, 6.616, 19.468], [3.086, 5.228, 21.873], [0.574, 3.44, 23.253], [3.646, 2.921, 17.126], [8.444, 8.595, 22.219], [9.958, 1.475, 23.541], [3.505, 8.859, 18.125], [10.196, 5.128, 20.102], [8.02, 8.962, 16.803], [7.442, 10.388, 22.217], [1.941, 3.81, 16.622], [9.978, 5.266, 23.594], [7.782, 1.168, 19.795], [5.459, 8.443, 21.435], [7.497, 6.91, 21.185], [3.227, 7.915, 19.858], [4.004, 6.818, 22.934], [4.37, 0.076, 22.12], [8.977, 1.414, 15.822], [7.486, 8.952, 19.768], [8.682, 5.154, 18.566], [4.356, 7.185, 14.686], [8.503, 3.55, 17.471], [0.75, 10.325, 23.147], [2.605, 7.655, 16.774], [5.902, 4.14, 15.592], [8.881, 7.827, 14.292], [2.622, 3.772, 12.463], [1.204, 10.496, 15.756], [1.009, 3.069, 15.019]]}, "structure_after_r2SCAN": {"cell_angstrom": [10.5, 10.5, 29.0], "elements": "O O Si Si Si O O O Si O O Si O O Si O Si O Si Si O O O O O Si O Si O O O O Si O Si Si O O Si O O O O Si O O O O O O Si O O Si O O O O O O Si O Si O Si Si O O O Si Si O O O O O O O Hf O O Hf O Hf O Hf Hf O Hf O Hf Hf O O Hf O O O Hf O O O O O O Hf O O Hf O O Hf O O Hf O Hf O Hf O Hf Hf Hf O Hf O Hf O O O Hf O O O O O O O O O Hf O O Hf O Cs Cs Cs Cs O", "tags": "111000111001100110111010000111100000001000100111101011110011111010111000221111211121221112211211222122211221112111112111122122111212121122111112111111", "positions_angstrom": [[3.769, 9.271, 13.182], [2.01, 9.181, 9.84], [1.312, 7.822, 10.473], [5.177, 0.056, 7.041], [10.236, 8.836, 7.427], [8.065, 0.122, 8.74], [5.549, 2.851, 13.054], [9.351, 10.31, 11.211], [8.603, 4.534, 12.127], [1.141, 4.42, 7.821], [4.697, 5.555, 5.861], [0.22, 0.386, 11.87], [9.902, 4.898, 11.116], [2.021, 5.082, 5.456], [1.091, 3.98, 6.254], [2.277, 7.529, 11.756], [5.118, 8.496, 13.773], [6.965, 6.523, 7.004], [8.757, 9.657, 9.862], [4.96, 5.168, 9.678], [1.211, 6.551, 9.466], [5.476, 10.496, 8.604], [8.468, 6.614, 9.443], [4.266, 1.364, 6.642], [8.49, 2.088, 7.012], [3.159, 6.142, 5.986], [2.283, 10.496, 5.671], [5.125, 0.305, 10.149], [10.353, 1.494, 12.938], [1.065, 1.013, 10.63], [5.131, 9.308, 10.747], [9.384, 10.019, 6.631], [2.674, 8.983, 6.184], [4.204, 9.258, 6.762], [2.622, 1.268, 6.654], [8.585, 3.684, 6.668], [8.774, 4.814, 7.848], [2.877, 6.382, 7.574], [2.192, 0.319, 9.704], [6.706, 0.15, 6.435], [2.934, 7.616, 5.303], [1.292, 8.655, 7.016], [1.915, 7.842, 14.358], [8.154, 0.487, 7.162], [1.854, 2.555, 6.076], [7.562, 8.655, 10.427], [3.298, 4.984, 9.606], [6.146, 9.398, 14.59], [5.368, 4.051, 10.731], [9.471, 7.399, 7.234], [6.139, 2.876, 11.617], [7.084, 4.106, 6.077], [8.085, 6.127, 11.955], [2.303, 8.616, 12.981], [6.074, 1.442, 10.774], [5.929, 7.76, 12.536], [10.009, 3.853, 5.822], [5.543, 4.683, 8.224], [2.76, 5.487, 15.385], [10.275, 7.647, 11.121], [9.263, 6.401, 10.822], [5.518, 6.684, 10.104], [2.982, 7.057, 15.412], [2.164, 1.002, 8.214], [6.085, 8.025, 10.932], [2.068, 5.464, 8.637], [1.141, 9.726, 12.618], [3.595, 0.8, 10.324], [7.72, 3.363, 11.486], [8.352, 6.4, 7.867], [6.032, 5.204, 6.751], [10.206, 9.215, 9.008], [9.744, 3.695, 21.983], [2.238, 10.555, 21.364], [10.581, 2.195, 20.143], [5.45, 2.352, 19.775], [1.293, 5.123, 17.893], [2.792, 5.396, 19.798], [3.681, 8.956, 21.813], [5.106, 10.367, 19.236], [8.042, 4.688, 20.014], [9.226, 8.784, 18.396], [10.323, 9.039, 23.628], [6.34, 3.959, 20.928], [2.269, 1.96, 23.289], [3.45, 1.919, 21.626], [6.434, 9.926, 16.54], [5.491, 6.059, 20.651], [9.87, 2.656, 14.456], [4.498, 3.737, 21.779], [9.056, 1.776, 21.778], [0.98, 0.415, 19.621], [0.671, 8.842, 19.446], [7.18, 5.111, 22.524], [6.435, 0.568, 20.672], [1.132, 2.59, 17.759], [10.135, 7.389, 21.742], [7.582, 8.102, 23.554], [6.306, 6.975, 22.602], [9.974, 0.224, 18.202], [10.249, 10.53, 21.488], [1.874, 3.911, 21.49], [2.35, 9.007, 23.443], [7.095, 2.462, 21.89], [5.695, 8.356, 17.692], [0.995, 7.282, 23.203], [2.092, 7.171, 21.504], [2.564, 10.648, 18.349], [6.341, 7.708, 19.634], [2.803, 2.18, 19.733], [2.262, 5.386, 23.512], [4.249, 1.558, 18.297], [4.473, 10.574, 16.71], [8.924, 4.266, 13.67], [8.689, 1.828, 17.85], [7.794, 6.917, 18.423], [9.089, 5.599, 21.744], [10.282, 7.087, 17.907], [1.35, 3.722, 19.51], [6.87, 1.26, 17.227], [1.457, 6.883, 19.33], [3.392, 5.532, 21.804], [0.881, 3.744, 23.184], [3.84, 3.057, 17.009], [8.752, 8.898, 22.149], [10.265, 1.778, 23.471], [3.811, 9.082, 18.056], [10.51, 5.454, 20.028], [8.302, 9.186, 16.693], [7.748, 10.692, 22.147], [2.098, 3.872, 16.556], [10.285, 5.569, 23.524], [8.058, 1.51, 19.74], [5.766, 8.747, 21.366], [7.802, 7.234, 21.137], [3.528, 8.196, 19.797], [4.311, 7.122, 22.864], [4.677, 0.38, 22.051], [9.184, 1.551, 15.796], [7.775, 9.308, 19.722], [9.111, 5.434, 18.471], [4.469, 7.346, 14.743], [8.778, 3.828, 17.373], [1.057, 10.628, 23.077], [2.785, 7.757, 16.862], [6.109, 4.142, 15.574], [9.11, 7.546, 14.545], [2.798, 3.886, 12.568], [1.374, 10.622, 15.779], [1.144, 3.179, 14.929]]}, "run_times": ["melt and quench of 2 cells with the learned potential PET-MAD, 64 runs (150 atoms): 2,106 to 4,467 s each on 4 vCPUs (AMD EPYC, Intel Xeon).", "r²SCAN relaxation, 127 runs (150 atoms): 109 to 1,030 s each on 16 vCPUs (AMD EPYC, Intel Xeon).", "HSE06 single point, 4 runs (150 atoms): 405 to 669 s each on 16 vCPUs (AMD EPYC, Intel Xeon)."]}